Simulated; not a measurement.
{"film": "amorphous In–W oxide (In:W = 14:1)", "defect": "a proton", "series": "Protons in whole cells of amorphous oxides, from film to film", "method": "Plane-wave PAW DFT in our DFT code, at the one k-point (¼, ¼, ¼) and at the film's own fixed lattice. r²SCAN found the structures, with the middle of a smooth cutoff at 330 eV in the searches and then at 540 eV. HSE06, DD-PBE0 and HISS are single points at those structures, at 510 eV. DD-PBE0 has 1/ε∞ = 0.24 of exact exchange, by the film's calculated ε∞, and HISS is a double range-separated hybrid. An even number of electrons was relaxed without spin, and then tested for a lower magnetic state in r²SCAN, but in the hybrids' single points only where W has about a fifth or more of r²SCAN's highest filled level. \"HSE06, relaxed\" has each structure converged again in HSE06. The search alone was at the k-point (½, ½, ½). A site is named by the metals about its O in the perfect film. The proton was relaxed from three starts on every O, and from more on the lower ones, with no anneal of the film. The hydride was relaxed in holes throughout the cell, and again about the lowest. No search was made for single electrons on one or two W ions, which r²SCAN may not hold. A minimum or a hop wasn't kept if its atoms that move over 0.5 Å are 20 or more, and form a chain across the cell, and so join their own images. A glass can relax for good when it's disturbed. So at low or limiting minima the defect was undone and the film relaxed, and any gain of over 0.05 eV was added back there, and at each minimum that is nearer to that film than to the first. That test can miss a gain, so a low site may still owe some of its depth to one. It can also find a gain that a form hadn't taken, which puts that form too high. At −1, H was also searched throughout the cell as a hydroxyl beside two electrons that metals trap, mostly by drawing two metals together as the O between them made way, or by making room for a lone pair on any Sn, Sb or Ge. That search was at (¼, ¼, ¼), and passed over any form whose undoing left the glass itself lower. Each such form has its own correction for images. It had no hops, so how fast it arises is unknown. The table's energies are r²SCAN single points at 540 eV on the search's structures. An O's lowest minimum may also be one that the search for hops came upon, and the low sites were searched hardest. The cell's lowest were relaxed again at 540 eV. A formation energy has the Fermi level at the same method's conduction edge, with the atoms at rest, counts O from ½O₂ and H from ½H₂, and has Kumagai and Oba's correction for a charge's images, as the mean over the cell's converged structures at that charge. The level is the Fermi level at which the lowest forms that were found at the two charges tie, wherever they lie in the cell. It's counted from that edge, so one in the gap is negative. Lengths, charges and harmonic wavenumbers are r²SCAN's. A metal counts as bonded to O and to H within 2.65 and 2.45 Å for In and 2.55 and 2.25 Å for W. A bond to O is broken or made if it passes that by 0.15 Å on both sides.", "film's_making": "The film is modelled by 6 cubic and periodic cells of 156 atoms, with no surface and no hydrogen of their own. They're fully oxidised (In at +3, W at +6), so no cation dopes them, and they have no carriers. A learned potential cooled each from a melt, at 30 K/ps from 1,900 to 700 K, at no pressure. Its cations began mixed at random, and cells so small can't show whether they would separate. 1 more of this film's cells was dropped for beginning to crystallise. r²SCAN relaxed the cells to zero pressure, though a cube keeps a shear stress, mostly of 1 to 2 GPa, and aged them: it put a vacancy (neutral, and +2) or a proton at each O, or a hydride beside each metal atom, relaxed, undid that and relaxed again, and kept forms that were over 0.04 eV lower with no O–O or metal–metal bond. A wider search can still find lower ones. A sputtered or ALD film isn't made so, and its structure may differ.", "known_errors": "The following tests are of the same methods in amorphous In–Ga–Zn oxides, and not in this film. In six cells of different compositions, r²SCAN's search for the proton went on with more starts at every O and about 70% more hops, which lowered the lowest site in one, by 0.06 eV. An anneal by a learned potential, of 32 ps at up to 900 K, then led to a deeper site in two, by 0.12 and 0.18 eV (9 and 15% of the long-range barrier), or in all six, by up to 0.5, if changes that span the cell count. None of those cells was of lowered density. Some of a site's depth in a hybrid may be a gain of the film's that r²SCAN lacks. The remaining tests were of defects at single sites in such films. Forms in five compositions were relaxed again in cells eight times as large, in r²SCAN at the lower cutoff and with no new search. Some bare vacancies then gave their electrons to the band, and fell by 0.4 to 1.5 eV (30% of r²SCAN's gap or more), so the small cell can hold forms that a film wouldn't. They were all three neutral ones whose filled level lay within 0.3 eV of the conduction edge, three of 13 from there to 0.7, and seven of nine at +1 within 0.6, but none of 13 deeper forms. With electrons kept at the defect, 39 levels moved by 0.05 eV (root mean square; 4% of that gap), and 81 formation energies by 0.06, but 20 others, in which more than five atoms move over 0.5 Å, by 0.18 (15%). At the same structures, 16 r²SCAN levels differed in VASP by 0.04 eV, and 40 formation energies by 0.07 (root mean squares; 3 and 5% of the gap). From each method's conduction edge, 29 levels lay on average 0.57 eV higher in r²SCAN than in the RPA with G₀W₀'s edge, and 0.40 higher in HSE06 (19 and 14% of G₀W₀'s gap). DD-PBE0's and HISS's differed from the RPA's by 2 and 5% of it (root mean squares), though their gaps are 17% wider. Those tests were made before the hydroxyl was searched at −1. With about twice the starts its energy stayed within 0.05 eV at 17 of 24 sites, fell at six, by up to 0.3 eV (about 25% of r²SCAN's gap), and rose at one, by 0.4. A site then also starts from the whole cell's other minima, which lowered about one in eight, by a median of 0.3 eV and up to 1.2. Others may be missed by as much. In cells eight times as large, 20 forms with two electrons trapped beside one H were relaxed again too. Five of the nine whose filled level lay over r²SCAN's conduction edge or within 0.3 eV of it gave them to the band, but none of 11 deeper ones. With their electrons kept, their levels moved by 0.05 eV (root mean square; 3% of r²SCAN's gap). With the hydroxyl, 13 r²SCAN levels differed in VASP by 0.02 eV (2% of the gap), and 11 lay on average 0.57 eV over the RPA's, HSE06's 0.36 over, DD-PBE0's 0.04 under and HISS's 0.06 over (19, 12, 1 and 2% of G₀W₀'s gap). The correction for images puts its whole charge at the H, which by a model of two point charges lowers its level by about 0.02 eV.", "lab_check": "Nothing that this method gives for defects in this film has been checked against measurements. Against six measured amorphous oxides with Sn or Mg, HSE06's gaps were on average 31% too narrow, and HISS's and DD-PBE0's 12 and 15% off (root mean squares). What follows is of the same method in oxides of In, Ga and Zn alone. We found no measured thermodynamic level or formation energy of this defect in an amorphous film, so those and their trends with composition are unchecked. r²SCAN and HSE06 make H a shallow donor in crystalline ZnO, In₂O₃ and β-Ga₂O₃, as H or muonium is observed to be, while DD-PBE0 and HISS put its (+1/−1) level 0.3 eV under β-Ga₂O₃'s conduction edge. In dense amorphous InGaZnO₄ each method makes the lowest H⁺ stabler than the lowest H⁻ up to the conduction edge, in all eight cells, and in HSE06 no neutral atom was stable at any of 58 sites, as measured carriers and muons imply. A hydroxyl beside two trapped electrons, which was searched after that check, is stabler than the cell's lowest H⁺ at the edge in one of them in DD-PBE0 and HISS, and in none in r²SCAN or HSE06. With no bar set, H⁻'s filled level there (at the 50 or so sites where it stood out from the valence band) was on average 27% shallower in HSE06 than a measured state that grows with H but may be OH's, and 3 to 6% deeper in HISS and DD-PBE0. Five of hydrogen's harmonic wavenumbers in crystalline ZnO and In₂O₃ were 5.3% from measured ones in r²SCAN (root mean square, with the stretches' anharmonicity taken out), which just misses our bar of 5%. HSE06's gap of amorphous InGaZnO₄ is 21% under measured ones, and DD-PBE0's and HISS's are 8 to 9% over.", "cell": {"name": "cell 6", "atoms": "In56 W4 O96", "side_Å": 12.72, "film's_density_g/cm³": 7.04, "defects_per_cm³": "5e+20"}, "table_in_r²SCAN": {"columns": "the O and its metals; and at its lowest minimum, H's distances to that O and to the next in Å, the furthest move of an atom of the film in Å, and the energy. Energies are in eV, over the table's lowest.", "rows": ["60 In3 1.005 1.58 0.5 0.47", "61 In3 1.023 1.59 0.6 1.11", "62 In4 0.969 2.14 0.9 1.00", "63 In2W 0.981 1.93 0.2 1.79", "64 In4 0.988 1.91 0.3 1.52", "65 In4 1.013 1.61 1.0 1.51", "66 In4 0.971 2.04 0.8 1.43", "67 In4 0.997 1.73 1.2 1.29", "68 In3 1.014 1.58 0.3 0.38", "69 In4 0.997 1.68 0.2 1.18", "70 In4 0.969 2.15 0.8 0.79", "71 In4 1.005 1.55 1.5 0.50", "72 In4 1.018 1.52 0.6 0.94", "73 In4 1.009 1.60 0.5 1.04", "74 In3 0.975 2.23 0.8 0.77", "75 In4 0.996 1.73 0.8 0.92", "76 In3W 0.980 1.70 0.3 0.71", "77 In4 0.996 1.69 0.5 1.52", "78 In4 0.971 2.02 0.5 0.87", "79 In4 0.981 1.94 0.7 2.04", "80 In3 0.981 1.86 0.4 1.33", "81 In2W 0.992 1.76 1.1 1.22", "82 In4 0.992 1.68 0.6 1.21", "83 In4 1.045 1.40 0.5 1.11", "84 In4 0.992 1.85 0.8 1.41", "85 In4 0.981 1.95 0.9 1.41", "86 In4 1.005 1.72 0.8 1.78", "87 InW 0.976 2.11 0.9 1.18", "88 In2W 0.997 1.72 0.3 1.57", "89 In2W 0.971 2.44 0.3 1.58", "90 In2W 0.999 1.80 0.9 1.10", "91 In4 0.991 1.68 0.4 1.60", "92 In4 1.047 1.52 0.7 1.17", "93 In4 0.994 1.70 0.5 0.35", "94 In3 1.012 1.57 0.8 0.69", "95 In4 0.984 1.91 1.0 0.52", "96 In4 0.984 1.85 1.1 0.75", "97 In4 0.986 1.83 0.9 1.28", "98 In4 1.036 1.49 0.5 0.43", "99 In2W 0.973 2.26 0.9 1.17", "100 In4 1.033 1.56 0.4 0.98", "101 In4 0.988 1.92 0.4 0.61", "102 In4 0.987 1.97 0.5 1.18", "103 In3 0.989 1.73 0.3 0.69", "104 In4 0.988 1.87 0.3 1.28", "105 In3 1.010 1.64 0.6 0.56", "106 In4 1.005 1.63 0.6 1.48", "107 In4 0.979 1.78 1.2 0.45", "108 In3 0.971 2.11 0.9 0.97", "109 In3 1.003 1.66 0.3 0.58", "110 InW 0.978 1.95 1.1 0.87", "111 InW 0.974 2.09 0.6 1.58", "112 In3W 0.977 2.17 1.5 1.29", "113 In4 1.019 1.59 0.5 0.71", "114 In3W 0.987 1.98 0.9 1.06", "115 In3W 0.993 1.79 0.5 1.19", "116 In4 1.023 1.51 0.8 1.32", "117 InW 0.982 1.96 0.2 1.46", "118 In4 1.060 1.43 0.7 1.27", "119 In2W 0.972 2.14 0.5 1.31", "120 In2W 0.980 2.13 1.0 1.23", "121 In3 0.977 2.29 0.3 1.12", "122 In4 0.999 1.74 1.1 0.92", "123 In4 0.990 1.74 1.0 0.94", "124 In4 0.981 1.82 0.4 1.58", "125 In4 1.005 1.68 0.7 1.12", "126 In2W 0.974 2.15 1.0 1.45", "127 In4 0.976 1.90 1.3 0.64", "128 In4 0.979 1.87 1.2 1.04", "129 In4 1.007 1.62 1.0 1.54", "130 In3 0.970 2.40 1.0 0.87", "131 In2W 0.982 1.93 0.8 1.28", "132 In4 0.971 2.17 0.9 0.92", "133 In3 0.980 1.91 0.5 0.91", "134 In3W 0.991 1.64 0.9 1.17", "135 In4 0.989 1.71 1.0 1.02", "136 In3 1.009 1.65 0.9 0.72", "137 In3 0.982 1.89 0.8 0.83", "138 In4 0.990 1.98 0.4 1.59", "139 In3 0.973 2.02 0.3 0.50", "140 In3 0.969 2.77 0.3 0.00", "141 In4 1.016 1.52 0.9 0.94", "142 In3 0.974 2.06 1.1 0.75", "143 In3 1.028 1.56 0.4 0.72", "144 In3 0.976 1.83 0.6 0.86", "145 In4 1.006 1.64 0.7 1.20", "146 In3 0.974 2.20 0.2 0.49", "148 In3 0.968 2.18 0.6 0.46", "150 In3W 1.048 1.47 1.2 1.66", "151 In4 0.977 2.13 0.7 1.06", "152 W2 1.035 1.53 0.3 1.56", "153 In4 1.015 1.50 1.1 0.37", "154 In2W 0.983 2.05 0.8 1.63", "155 In3 0.991 1.93 1.0 0.52"], "mean_eV": 1.05, "standard_deviation_eV": 0.4, "mean_by_metals_eV": {"In3": "0.71 at 23 sites", "In4": "1.10 at 49 sites", "In3W": "1.18 at 6 sites", "InW": "1.27 at 4 sites", "In2W": "1.39 at 11 sites"}}, "O_on_which_no_minimum_was_kept": {"In2W": 1, "In4": 1}, "cell's_gap_eV": {"r²SCAN": 1.16, "HSE06": 2.12, "DD-PBE0": 2.72, "HISS": 3.06, "HSE06, relaxed": 2.18}, "lowest_at_charge_+1": [{"site": "O 140 (In3)", "its_metals_in_the_perfect_film_(and_how_many_O_each_has)": "In at 2.09 Å (6 O), In at 2.10 Å (6 O), In at 2.13 Å (6 O)", "hydrogen_is": "a hydroxyl", "hydrogen": [{"nearest_O_Å": 0.969, "next_O_Å": 2.77, "between_those_O_Å": 3.48, "nearest_O's_metals": "In at 2.23 Å (6 O), In at 2.23 Å (6 O), In at 2.42 Å (6 O)", "Bader_charge_e": 0.59}], "H's_wavenumbers_cm⁻¹": [3719, 785, 698], "film's_change": {"furthest_move": "In by 0.28 Å"}, "atoms_within_3.5_Å_xyz": "H 0.00 0.00 0.00; O 0.34 0.20 -0.88; In 2.50 -0.34 -0.89; In 0.58 2.40 -1.18; O 0.34 -2.23 1.61; O 0.93 2.48 1.06; O -2.49 0.91 -1.12; In -1.39 -0.08 -2.55; O 2.68 -0.01 1.15; O -2.49 -0.83 1.53; O 0.17 0.08 3.40; O -0.36 -1.88 -2.85; In 1.83 -1.29 2.67; O 2.31 -2.48 -0.85", "formation_energy_eV": {"r²SCAN": -1.72, "HSE06": -1.57, "DD-PBE0": -1.3, "HISS": -1.23, "HSE06, relaxed": -1.49}}, {"site": "O 140 (In3)", "its_metals_in_the_perfect_film_(and_how_many_O_each_has)": "In at 2.09 Å (6 O), In at 2.10 Å (6 O), In at 2.13 Å (6 O)", "hydrogen_is": "a hydroxyl", "hydrogen": [{"nearest_O_Å": 0.968, "next_O_Å": 2.66, "between_those_O_Å": 2.94, "nearest_O's_metals": "In at 2.22 Å (6 O), In at 2.24 Å (6 O), In at 2.42 Å (6 O)", "Bader_charge_e": 0.58}], "H's_wavenumbers_cm⁻¹": [3732, 784, 684], "film's_change": {"furthest_move": "In by 0.84 Å", "move_over_0.5_Å": "1 In and 1 O", "bonds_broken": "3 In–O", "bonds_made": "1 In–O"}, "atoms_within_3.5_Å_xyz": "H 0.00 0.00 0.00; O 0.36 0.13 -0.89; O 0.92 2.27 1.05; In 0.61 2.32 -1.19; In 2.53 -0.41 -0.84; O -2.46 0.87 -1.12; In -1.38 -0.16 -2.55; O 2.72 -0.06 1.20; O -2.40 -0.88 1.56; O 0.42 -2.49 1.92; O -0.29 -1.95 -2.83; O 0.19 0.02 3.45; O 2.27 -2.51 -0.79", "formation_energy_eV": {"r²SCAN": -1.68, "HSE06": -1.58, "DD-PBE0": -1.3, "HISS": -1.3, "HSE06, relaxed": -1.48}}], "lowest_H⁻_at_charge_−1,_from_147_starts": [{"hydrogen_is": "H on metal", "hydrogen": [{"nearest_O_Å": 2.176, "its_metals": "In at 1.72 Å (6 O), In at 2.43 Å (6 O)", "Bader_charge_e": -0.3}], "H's_wavenumbers_cm⁻¹": [1765, 702, 539], "film's_change": {"furthest_move": "O by 0.42 Å", "bonds_broken": "1 In–O"}, "atoms_within_3.5_Å_xyz": "H 0.00 0.00 0.00; In -0.38 -1.26 -1.11; O -0.19 -0.13 2.16; In 0.51 1.94 1.36; O -1.65 0.67 -1.88; O 0.85 -2.34 0.96; O 1.75 2.10 -0.35; O -1.45 2.36 0.30; O 1.54 -0.51 -2.29; O 2.73 -0.12 1.00; W 0.23 -1.80 2.58; O -2.47 -1.92 -0.48; In 1.69 1.76 -2.36; W -1.87 2.40 -1.53", "formation_energy_eV": {"r²SCAN": 1.12, "HSE06": 0.95, "DD-PBE0": 0.67, "HISS": 0.53, "HSE06, relaxed": 0.89}}, {"hydrogen_is": "H on metal", "hydrogen": [{"nearest_O_Å": 2.516, "its_metals": "In at 1.87 Å (5 O), In at 1.88 Å (5 O)", "Bader_charge_e": -0.43}], "H's_wavenumbers_cm⁻¹": [1491, 1169, 754], "film's_change": {"furthest_move": "O by 0.34 Å"}, "atoms_within_3.5_Å_xyz": "H 0.00 0.00 0.00; In -0.55 -0.62 1.68; In -0.26 1.85 -0.17; O 1.06 1.44 -1.77; O -2.40 -0.57 0.53; O 0.13 1.49 2.04; O 2.33 0.83 0.54; O -0.15 -1.93 -1.68; O 0.64 -2.31 0.94; In 1.91 -1.84 -0.75; O -1.64 1.10 -1.94; In -2.16 -0.91 -1.58; O 1.42 -0.60 2.80; O -2.26 2.38 0.43; W 2.33 0.95 2.32", "formation_energy_eV": {"r²SCAN": 1.25, "HSE06": 1.17, "DD-PBE0": 0.89, "HISS": 0.79, "HSE06, relaxed": 1.15}}], "level_(+1/−1)_with_H⁻_alone_at_−1,_from_the_conduction_edge_eV": {"r²SCAN": 1.42, "HSE06": 1.26, "DD-PBE0": 0.99, "HISS": 0.92, "HSE06, relaxed": 1.19}, "methods_agree_on_its_sign": true, "lowest_hydroxyls_beside_two_trapped_electrons_at_charge_−1,_from_326_starts": [{"hydrogen_is": "a hydroxyl", "hydrogen": [{"nearest_O_Å": 0.979, "next_O_Å": 2.05, "between_those_O_Å": 2.91, "nearest_O's_metals": "In at 2.19 Å (6 O), In at 2.19 Å (6 O), In at 2.44 Å (4 O)", "Bader_charge_e": 0.6}], "trapped_electrons": {"of_the_highest_filled_level": "In with 4 O has 20% (and gains 0.68 e), In with 4 O has 9% (and gains 0.30 e)", "closest_of_those_metals": "In–In at 2.76 Å, against 3.10 in the perfect film"}, "H's_wavenumbers_cm⁻¹": [3485, 947, 779], "film's_change": {"furthest_move": "O by 2.50 Å", "move_over_0.5_Å": "3 O and 1 In", "bonds_broken": "3 In–O", "bonds_made": "2 In–O"}, "atoms_within_3.5_Å_xyz": "H 0.00 0.00 0.00; O -0.80 0.43 0.36; O 1.06 -0.48 -1.68; O 1.75 1.75 0.28; In -0.42 2.56 0.68; In -2.31 -0.98 -0.96; In -1.33 -0.19 2.39; O -1.92 -1.85 0.94; In 1.31 1.60 -1.95; O 0.90 -0.68 2.66; O -0.66 2.47 -1.52; In -0.57 -0.80 -3.09; In 2.15 0.99 2.29; O -0.88 1.88 2.63; O 0.98 -3.15 1.00", "formation_energy_eV": {"r²SCAN": 0.59, "HSE06": 0.59, "DD-PBE0": 0.31, "HISS": 0.58, "HSE06, relaxed": 0.57}, "notes": ["Here, in r²SCAN, the highest filled level lies over the conduction edge or within 0.3 eV of it, so in a larger cell the band may take its electrons.", "The film doesn't go back once this form is undone, but in r²SCAN stays 1.60 eV over where it began, which could hide a gain of its own."]}, {"hydrogen_is": "a hydroxyl", "hydrogen": [{"nearest_O_Å": 0.972, "next_O_Å": 1.98, "between_those_O_Å": 2.93, "nearest_O's_metals": "In at 2.10 Å (6 O), In at 2.17 Å (6 O)", "Bader_charge_e": 0.61}], "trapped_electrons": {"of_the_highest_filled_level": "In with 3 O has 20% (and gains 0.69 e), In with 5 O has 5% (and gains 0.14 e), In with 5 O has 5% (and gains 0.12 e)", "closest_of_those_metals": "In–In at 2.91 Å, against 4.04 in the perfect film"}, "H's_wavenumbers_cm⁻¹": [3604, 941, 659], "film's_change": {"furthest_move": "In by 2.68 Å", "move_over_0.5_Å": "1 In and 1 O", "bonds_broken": "4 In–O", "bonds_made": "1 In–O"}, "atoms_within_3.5_Å_xyz": "H 0.00 0.00 0.00; O 0.59 0.06 -0.77; O -1.06 -0.61 1.55; In 2.05 -1.44 -0.86; In -0.62 0.15 -2.58; O -1.95 1.24 -1.41; In -2.67 1.02 0.51; O -1.40 -1.88 -1.95; O 2.30 -1.72 1.30; O -1.51 2.32 1.59; O 1.02 3.08 -0.12; O 1.25 1.42 2.73; O 0.78 -3.23 -0.72; In -0.94 1.06 3.16; In 2.18 2.21 -1.56", "formation_energy_eV": {"r²SCAN": 0.68, "HSE06": 0.57, "DD-PBE0": 0.31, "HISS": 0.57, "HSE06, relaxed": 0.56}, "notes": ["Here, in r²SCAN and HSE06, the highest filled level lies over the conduction edge or within 0.3 eV of it, so in a larger cell the band may take its electrons.", "The film doesn't go back once this form is undone, but in r²SCAN stays 0.76 eV over where it began, which could hide a gain of its own."]}, {"hydrogen_is": "a hydroxyl", "hydrogen": [{"nearest_O_Å": 0.968, "next_O_Å": 2.29, "between_those_O_Å": 2.65, "nearest_O's_metals": "In at 2.19 Å (5 O), In at 2.36 Å (6 O), In at 2.37 Å (6 O)", "Bader_charge_e": 0.57}], "trapped_electrons": {"of_the_highest_filled_level": "In with 5 O has 24% (and gains 0.68 e), In with 5 O has 12% (and gains 0.31 e), W with 6 O has 5% (and gains 0.03 e)", "closest_of_those_metals": "In–In at 3.02 Å, against 4.42 in the perfect film"}, "H's_wavenumbers_cm⁻¹": [3694, 944, 640], "film's_change": {"furthest_move": "In by 1.15 Å", "move_over_0.5_Å": "2 In and 3 O", "bonds_broken": "4 In–O", "bonds_made": "2 In–O"}, "atoms_within_3.5_Å_xyz": "H 0.00 0.00 0.00; O -0.12 0.93 0.24; O 2.29 -0.13 -0.03; O 0.35 -2.23 -0.68; In 1.43 -0.84 -1.99; In -1.39 0.93 2.03; In 1.81 1.09 1.62; O -0.23 0.67 -2.57; O -1.70 -1.13 1.99; O 0.76 -0.78 2.68; In 0.28 2.60 -1.38; O -2.82 1.59 0.72; In -2.92 0.98 -1.36; O 0.29 1.94 2.80", "formation_energy_eV": {"r²SCAN": 0.7, "HSE06": 0.42, "DD-PBE0": 0.16, "HISS": 0.13, "HSE06, relaxed": 0.37}, "notes": ["Here, in r²SCAN, the highest filled level lies over the conduction edge or within 0.3 eV of it, so in a larger cell the band may take its electrons."]}], "that_level_with_the_lower_of_H⁻_and_a_hydroxyl_beside_two_trapped_electrons_eV": {"r²SCAN": 1.16, "HSE06": 1.0, "DD-PBE0": 0.73, "HISS": 0.72, "HSE06, relaxed": 0.93}, "methods_agree_on_that_one's_sign": true, "note_on_it": "In r²SCAN it rests on a shallow trap, whose electrons the band may take in a larger cell.", "notes": ["The defect was undone at 22 minima of charge +1, and the film gained under 0.05 eV at each."], "run_times": ["rough r²SCAN relaxations of a search, in our DFT code, 161 runs (156 to 157 atoms): 62 to 2,548 s each on 4 vCPUs (AMD EPYC, Intel Xeon).", "r²SCAN single points at the search's sites, with the search for lower states, in our DFT code, 4 runs (157 atoms): 122 to 168 s each on one H100.", "r²SCAN relaxation and single point, in our DFT code, 10 runs (156 to 157 atoms): 207 to 864 s each on 8 vCPUs (AMD EPYC, Intel Xeon).", "single points in HSE06, DD-PBE0, HISS, with the search for lower states, in our DFT code, 19 runs (156 to 157 atoms): 43 to 78 s each on one H100.", "HSE06 relaxation and single point, in our DFT code, 8 runs (156 to 157 atoms): 25 to 43 s each on one H100.", "single points in r²SCAN, HSE06, DD-PBE0, HISS, with the search for lower states, in our DFT code (156 atoms): 118 s on one H100.", "single points in HSE06, with the search for lower states, in our DFT code (156 atoms): 45 s on one H100.", "the whole cell's rough r²SCAN force constants, by finite differences, in our DFT code, 13 runs (157 atoms): 121 to 162 s each on one H100.", "r²SCAN saddle search and single point, in our DFT code, 11 runs (157 atoms): 298 to 846 s each on 8 vCPUs (AMD EPYC, Intel Xeon).", "HSE06 saddle search and single point, in our DFT code, 11 runs (157 atoms): 33 to 88 s each on one H100.", "the molecule H₂ in each method, in our DFT code (2 atoms): 312 s on 8 vCPUs (Intel Xeon).", "r²SCAN force constants by finite differences, in our DFT code, 7 runs (157 atoms): 301 to 691 s each on 8 vCPUs (AMD EPYC, Intel Xeon)."]}